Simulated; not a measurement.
{"formula": "SrMgSi", "space_group": "Pnma", "property": "refractive index and optical absorption", "method": {"name": "r²SCAN by independent particles, moved to HSE06's gap, without excitons, local fields, phonons or spin–orbit coupling", "program": "dft", "known_error": "In our tests on 54 crystals with direct gaps over 1.2 eV, it missed the refractive index measured below the gap by 3% on average, while Abbe numbers were about a quarter too high, and absorption near the edge was often only half the measured."}, "notes": ["The remaining notes are on the crystal's structure and ground state.", "A real form can lie above another if it is made at high pressure or temperature. DFT can also misrank two forms, as r²SCAN puts rutile above anatase, and hcp Co above bcc."], "caution": "The crystal's structure or ground state is in some doubt; see the notes after the results.", "structure": {"cell": {"a": 7.819, "b": 4.595, "c": 8.478}, "sites": [["Sr", "4c", 0.0144, 0.25, 0.184], ["Mg", "4c", 0.1426, 0.25, 0.5644], ["Si", "4c", 0.2822, 0.25, 0.8919]], "relaxed_in": "r²SCAN", "starting_structure": "a calculated one from the Materials Project"}, "values": {"refractive_index_at_long_wavelengths": 3.97, "electronic_permittivity": 15.8, "refractive_index_at_589_nm": 4.4, "refractive_index_at_589_nm_by_polarisation": {"along a": 4.26, "along b": 4.29, "along c": 4.65}, "birefringence_at_long_wavelengths": 0.294, "birefringence_at_589_nm": 0.386, "abbe_number": null, "onset_of_direct_absorption_at_1_per_μm_eV": 0.59, "onset_above_band_gap_eV": 0.23, "onset_of_direct_absorption_at_10_per_μm_eV": 1.55, "direct_absorption_at_589_nm_per_μm": 50, "efficiency_of_an_ideal_solar_cell_0.5_μm_thick_by_direct_absorption_percent": 6.4}, "ground_state": {"method": "r²SCAN", "program": "dft", "energy_above_hull_meV_per_atom": 12, "magnetic_order": "none"}, "notes_on_the_results": {"notes": ["Every transition is moved up by 0.12 eV, which makes the least direct gap 0.39 eV, as in HSE06. The band gap in HSE06 is 0.36 eV, and without phonons nothing is absorbed between the two.", "The transition across r²SCAN's least direct gap, at Γ, is forbidden or nearly so: its Kane energy 2|p|²/m is under 0.01 eV. The first transition at that point whose mean Kane energy is 1 eV or more lies 1.10 eV higher.", "Some polarisation reaches 1 per μm at 0.42 eV, and at 1.15 eV all of them do, a spread of 0.73 eV. By axis, it is first reached at 1.12 eV along a, 0.42 eV along b and 1.15 eV along c.", "Up to 7 eV, the mean ε₂, smoothed, has a peak of 24 at 2.4 eV.", "Light of 589 nm lies above the direct gap, so the index there is the real part of a complex one, which we haven't tested and which can change fast with the wavelength. The mean index doesn't rise from 656 nm to 486, where it is 5.23 and 3.77, so it has no Abbe number.", "Sunlight (AM1.5G) offers 67.6 mA/cm² above the band gap of 0.36 eV, of which a film 500 nm thick on a mirror, with no reflection at its front, absorbs 58.8. With only the radiative loss of a perfect absorber with that gap, a film's efficiency would be 6.4%.", "The onsets share the error of HSE06's gap. In our tests on 27 semiconductors to which it gave under 1 eV, HSE06 missed the measured gap by 0.2 eV on average.", "The remaining notes are on the crystal's structure and ground state.", "The crystal lies 12 meV per atom above another structure of this formula, one built by analogy with a form of BaMgSi, in space group P4/nmm.", "In r²SCAN, a gap as narrow as this crystal's is often half the real one, or less."]}, "run_times": {"this_property": ["HSE06 single point with band energies, 2 runs (12 atoms, 54 k-points): 51 s (bands at 3 k-points) and 92 s (bands at 4 k-points) on 16 vCPUs (AMD EPYC).", "r²SCAN single point with independent-particle optics, 2 runs (12 atoms, 108 k-points): 13 s (1 k-point for the optics, 36 empty bands) and 5.8 min (76 empty bands) on 4 vCPUs (Intel Xeon 6975P-C).", "Together these used 62 vCPU-minutes."]}}